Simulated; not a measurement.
{"formula": "AgSbS2", "space_group": "Pnma", "property": "band gap", "method": {"name": "HSE06, without phonons or spin–orbit coupling, but for the values that name the coupling", "program": "dft", "known_error": "In our tests on 80 compounds of Cu or Ag, HSE06 missed the measured gap by 0.35 eV on average, and was usually too narrow."}, "notes": ["HSE06's band edges were sought on its k-mesh, at points where the ground state's bands lie at or near their edges, and where its own levels pointed to a narrower gap. So a place that symmetry doesn't fix is usually taken from those bands, and is only rough.", "The change that spin–orbit coupling makes to the gap is from HSE06 made self-consistent with it.", "Coordinates of k are in the reciprocal axes of the conventional cell."], "caution": "The crystal's structure or ground state is in some doubt; see the notes after the results.", "structure": {"cell": {"a": 6.287, "b": 3.887, "c": 15.646}, "sites": [["Ag", "4c", 0.2281, 0.25, 0.1765], ["Sb", "4c", 0.2496, 0.25, 0.9396], ["S", "4c", 0.1336, 0.25, 0.5817], ["S", "4c", 0.3217, 0.25, 0.3335]], "relaxed_in": "r²SCAN", "starting_structure": "a calculated one from the Open Quantum Materials Database"}, "values": {"band_gap_eV": 1.96, "gap_type": "indirect, but nearly direct", "valence_top_at": "near k = (0.08, 0.05, 0)", "conduction_bottom_at": "near k = (0.2, 0, 0)", "least_direct_gap_eV": 1.98, "least_direct_gap_at": "near k = (0.2, 0, 0)", "band_gap_with_spin_orbit_eV": 1.92, "least_direct_gap_with_spin_orbit_eV": 1.95}, "measured": ["Measured on AgSbS2 (phase not stated): band gap 1.72 eV.", "Measured on AgSbS2 (miargyrite, monoclinic, Cc): band gap 1.72 eV (powder, diffuse reflectance spectroscopy)."], "ground_state": {"method": "r²SCAN", "program": "dft", "energy_above_hull_meV_per_atom": 16, "band_gap_eV": 1.48, "band_gap_with_spin_orbit_eV": 1.45, "magnetic_order": "none"}, "notes_on_the_results": {"notes": ["At their nearest, the two edges' k-points lie 0.15 Å⁻¹ apart.", "The remaining notes are on the crystal's structure and ground state.", "The crystal lies 16 meV per atom above another structure of this formula, a measured one (COD 9002733) in space group C2/c."]}, "run_times": {"this_property": ["HSE06 single point with band energies (16 atoms, 64 k-points, bands at 4 k-points): 33 s on 32 vCPUs (AMD EPYC).", "HSE06 single point with band energies (16 atoms, 18 k-points, bands at 2 k-points): 17 s on 16 vCPUs (AMD EPYC).", "HSE06+SOC single point with band energies (16 atoms, 18 k-points, bands at 2 k-points): 61 s on 32 vCPUs (AMD EPYC).", "Together these used 55 vCPU-minutes."]}}